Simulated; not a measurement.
{"material": "amorphous SiO₂/largely crystalline HfO₂ with an oxide layer of 50% Nb and 50% Ti", "family": "dipole layers between amorphous silica and largely crystalline hafnia", "design": {"dopant": "Nb", "codopant": "Ti", "share": 50}, "added_cations_1e14_per_cm2": {"Nb": 3.63, "Ti": 3.63}, "method": "Learned potentials made this structure. NEP89 quenched the two films, and PET-MAD relaxed them, and then, with every mass set to 25 u, melted the middle of the stack at 5000 K, held it at 3200 K for 4.5 ps, cooled it to 1400 K in 9 ps and then to 100 K, and relaxed it. r²SCAN at 500 eV (PAW, Γ point, dipole correction) then relaxed it for up to 12 steps, towards 0.12 eV/Å. Atoms tagged 0 stayed where the potentials put them, and those tagged 2 moved as one body. The undoped stacks' and crystalline oxides' values were calculated beforehand in the DFT code, with the same PAW files. A threshold shift is the vacuum step of a blank, which is the same stack with a layer of HfO₂, less this stack's.", "check_against_measurements": "This method missed its check: for six elements, differences between mean shifts were 0.32 V off, where 0.25 was allowed and predicting no change gives 0.44. That supports a large change's direction, and not its size. The other quantities are unchecked. No measured shift was compared for Nb. Measured with Ti alone, in other stacks: about +0.25 V for 1 nm of its oxide (Maeng et al., Applied Physics Letters 96, 082905, 2010).", "limits": "There is no silicon channel, gate metal or fixed charge, and the layer was put at the interface by hand. The potentials have no explicit long-range electrostatics. PET-MAD's energies favour large dipoles more than r²SCAN's do, so it probably exaggerates differences between layers. The slab's free faces can set its gap. The melt's height is fixed by an assumed volume for each oxide, which the added thickness mostly repeats.", "note": "This is one small glass. Its step scatters from glass to glass by 0.6 to 1.2 V, depending on the layer, so only the mean of many is a prediction. A state's shares are as the DFT code divides it among the atoms, and another division would give other shares.", "zero_of_the_shifts": "The blank only adds HfO₂ to HfO₂, which should shift nothing, yet its vacuum step lies 0.26 ± 0.05 V from that of the stack with no layer, for an unknown cause. So the zero of these shifts is unsure by about that much, and those from the blank were mostly more negative than the measured ones. This layer's mean shift is negative from the blank and positive from the stack with no layer, so the calculation doesn't show which way it moves a threshold.", "threshold_shift_of_all_cells_V": {"mean": -0.101, "standard_error": 0.06, "cells": 127, "mean_from_the_stack_with_no_layer": 0.162}, "r2SCAN": {"vacuum_step_hafnia_less_silica_eV": -1.715, "slab_gap_eV": 2.894, "highest_filled_state_shares": {"Si": 0.0, "O": 0.95, "Hf": 0.04, "Nb": 0.0, "Ti": 0.0}, "lowest_empty_state_shares": {"Si": 0.0, "O": 0.32, "Hf": 0.04, "Nb": 0.63, "Ti": 0.0}, "threshold_shift_V": -0.198, "largest_force_left_eV_per_angstrom": 0.099, "dopants": {"Nb": {"effective_coordination_number": 4.53, "oxygen_bond_angstrom": 1.929, "share_of_its_oxygens_on_Si": 0.33, "share_of_its_oxygens_on_Hf": 0.61}, "Ti": {"effective_coordination_number": 4.13, "oxygen_bond_angstrom": 1.854, "share_of_its_oxygens_on_Si": 0.53, "share_of_its_oxygens_on_Hf": 0.41}}, "Si_O_Si_bridges": 37, "oxygens_on_one_Si": 22, "O_O_bonds": 0}, "structure_from_the_learned_potentials": {"cell_angstrom": [10.5, 10.5, 29.0], "elements": "Si Si O O O O Si Si O Si Si Si O O Si O O O O O Si Si Si O Si Si O O Si Si O Si O O O O O Si Si O O O O O O O O O O O Si O Si O O O Si O O O Si O O O O O O O O Si Si O O O O O O O O Hf Hf O Hf Hf O O Hf O O Hf Hf O O O Hf O O O O O O O Hf O O Hf Hf Hf Hf O O Hf Hf O O O Hf Hf O O O O O O Hf O O Hf Hf O O O O Hf O O Hf O O O Hf O Hf O Nb O O O O O O O O Ti O O O O Ti O Nb Ti O O Nb O O Nb Ti O", "tags": "01010001011101111101010101100000111011110001101110110101101000011001101012222211222222211221121212121111111222211221222111212212121221111122111111111111111111111111111111", "positions_angstrom": [[0.085, 1.847, 6.119], [1.027, 8.108, 9.118], [5.733, 1.923, 8.782], [1.545, 3.326, 11.484], [9.48, 2.924, 5.488], [9.494, 8.159, 6.059], [8.336, 3.964, 6.115], [10.314, 8.417, 15.581], [6.788, 7.422, 5.83], [2.737, 2.458, 10.81], [6.798, 1.963, 10.001], [2.142, 10.113, 11.201], [6.843, 3.628, 5.54], [7.086, 7.401, 15.648], [4.734, 8.418, 11.082], [9.484, 2.681, 16.798], [4.19, 7.11, 11.851], [6.239, 8.698, 11.604], [8.656, 5.58, 6.011], [5.472, 10.486, 13.708], [0.212, 9.227, 6.41], [10.406, 3.37, 11.514], [4.4, 2.756, 8.387], [9.901, 2.005, 12.295], [8.275, 7.118, 6.491], [8.784, 7.175, 9.565], [1.338, 8.939, 10.451], [4.267, 8.167, 5.048], [3.259, 9.254, 5.798], [3.869, 7.798, 8.166], [1.657, 8.867, 5.687], [5.261, 3.991, 5.802], [4.094, 6.012, 14.217], [8.168, 5.993, 10.487], [9.969, 9.046, 14.139], [4.216, 2.88, 5.176], [8.152, 7.823, 18.406], [5.237, 3.168, 11.959], [7.854, 8.787, 11.739], [3.416, 3.26, 9.561], [1.594, 2.156, 5.57], [10.28, 0.24, 5.923], [2.362, 7.375, 8.594], [4.759, 8.089, 9.487], [0.381, 0.395, 18.037], [8.092, 7.309, 8.111], [8.254, 1.726, 9.317], [2.146, 1.003, 10.361], [6.34, 3.381, 10.738], [3.715, 9.208, 7.369], [4.729, 5.898, 12.766], [8.526, 8.62, 10.279], [5.203, 6.975, 5.727], [4.018, 2.095, 11.744], [8.313, 3.641, 7.696], [6.147, 2.657, 13.199], [4.71, 10.101, 15.073], [0.012, 2.103, 7.721], [10.391, 6.99, 9.377], [4.516, 6.73, 7.167], [3.172, 1.799, 5.847], [5.078, 5.465, 5.102], [3.427, 1.845, 7.458], [0.452, 4.233, 15.285], [9.952, 3.474, 9.93], [3.462, 0.288, 5.291], [4.916, 3.97, 7.414], [3.673, 9.606, 11.421], [6.597, 0.915, 11.2], [9.313, 2.744, 8.589], [0.406, 3.452, 16.709], [0.502, 9.185, 8.029], [6.014, 10.187, 16.167], [4.42, 4.278, 22.139], [1.943, 2.522, 23.897], [4.752, 6.027, 23.951], [10.002, 2.52, 23.952], [1.944, 6.025, 23.898], [9.157, 9.164, 16.538], [9.711, 6.142, 18.498], [3.309, 9.524, 22.424], [7.192, 9.526, 23.896], [5.897, 7.773, 23.526], [0.646, 4.27, 23.526], [4.42, 0.775, 22.14], [1.892, 7.775, 21.938], [0.645, 7.771, 23.525], [8.286, 9.69, 20.268], [7.928, 0.244, 17.988], [0.648, 0.771, 23.527], [8.56, 9.523, 22.424], [6.351, 5.792, 12.784], [3.154, 7.923, 18.422], [9.672, 0.772, 22.139], [1.767, 0.552, 16.425], [7.142, 7.771, 21.938], [5.764, 8.209, 18.004], [1.943, 9.523, 23.897], [5.302, 0.829, 18.981], [7.194, 6.026, 23.898], [0.449, 4.565, 17.943], [3.027, 9.533, 20.361], [7.191, 4.168, 19.641], [8.356, 5.98, 20.181], [8.086, 5.084, 17.682], [1.706, 7.754, 19.874], [1.695, 4.219, 19.776], [3.309, 6.027, 22.424], [5.895, 0.774, 23.526], [4.751, 9.524, 23.951], [7.19, 2.523, 23.896], [9.618, 9.523, 18.68], [7.149, 0.968, 19.763], [10.003, 6.021, 23.949], [1.892, 4.274, 21.941], [1.348, 8.895, 15.933], [8.559, 2.521, 22.425], [8.56, 6.022, 22.424], [4.749, 2.527, 23.952], [0.647, 2.564, 19.894], [3.093, 2.344, 20.288], [0.508, 9.534, 20.196], [9.67, 4.27, 22.14], [8.284, 2.582, 20.312], [3.31, 2.526, 22.424], [7.142, 0.773, 21.94], [1.674, 2.505, 16.832], [5.894, 4.275, 23.527], [7.816, 1.816, 16.479], [7.14, 4.275, 21.941], [5.852, 6.055, 19.58], [1.892, 0.776, 21.939], [9.671, 7.773, 22.137], [4.293, 9.554, 18.824], [4.134, 8.614, 15.132], [3.045, 6.042, 20.171], [1.537, 0.788, 19.8], [2.746, 6.096, 16.697], [4.421, 7.776, 22.137], [10.002, 9.521, 23.951], [4.052, 6.039, 18.147], [0.531, 5.937, 20.024], [2.76, 7.158, 15.097], [5.55, 3.142, 20.214], [7.179, 8.763, 16.746], [5.525, 5.57, 16.815], [1.253, 10.402, 12.541], [1.215, 6.624, 13.902], [5.722, 9.117, 20.266], [0.39, 0.95, 14.944], [4.334, 4.497, 12.091], [10.04, 6.822, 15.881], [8.078, 1.087, 14.572], [10.327, 5.577, 14.334], [0.259, 7.829, 18.368], [6.866, 3.44, 15.697], [6.879, 2.668, 18.202], [8.371, 5.396, 14.413], [6.843, 0.958, 13.075], [3.552, 0.6, 15.542], [10.11, 0.358, 13.409], [4.406, 2.525, 19.046], [8.417, 7.514, 12.616], [8.341, 10.148, 12.477], [6.798, 7.654, 19.856], [9.859, 4.686, 12.404], [2.92, 0.51, 18.24], [7.157, 5.201, 16.002], [8.087, 5.782, 12.339], [3.467, 4.088, 18.484]]}, "structure_after_r2SCAN": {"cell_angstrom": [10.5, 10.5, 29.0], "elements": "Si Si O O O O Si Si O Si Si Si O O Si O O O O O Si Si Si O Si Si O O Si Si O Si O O O O O Si Si O O O O O O O O O O O Si O Si O O O Si O O O Si O O O O O O O O Si Si O O O O O O O O Hf Hf O Hf Hf O O Hf O O Hf Hf O O O Hf O O O O O O O Hf O O Hf Hf Hf Hf O O Hf Hf O O O Hf Hf O O O O O O Hf O O Hf Hf O O O O Hf O O Hf O O O Hf O Hf O Nb O O O O O O O O Ti O O O O Ti O Nb Ti O O Nb O O Nb Ti O", "tags": "01010001011101111101010101100000111011110001101110110101101000011001101012222211222222211221121212121111111222211221222111212212121221111122111111111111111111111111111111", "positions_angstrom": [[0.085, 1.847, 6.119], [1.044, 8.12, 9.113], [5.733, 1.923, 8.782], [1.628, 3.238, 11.459], [9.48, 2.924, 5.488], [9.494, 8.159, 6.059], [8.336, 3.964, 6.115], [10.662, 8.522, 15.49], [6.788, 7.422, 5.83], [2.84, 2.395, 10.805], [6.792, 1.964, 10.011], [2.266, 10.07, 11.168], [6.843, 3.628, 5.54], [7.538, 7.684, 15.548], [4.864, 8.366, 11.032], [9.909, 2.815, 16.716], [4.496, 6.951, 11.697], [6.361, 8.74, 11.514], [8.656, 5.58, 6.011], [5.923, 10.244, 13.799], [0.212, 9.227, 6.41], [10.505, 3.372, 11.466], [4.4, 2.756, 8.387], [9.938, 2.072, 12.291], [8.275, 7.118, 6.491], [8.835, 7.199, 9.526], [1.382, 8.935, 10.452], [4.267, 8.167, 5.048], [3.259, 9.254, 5.798], [3.869, 7.798, 8.166], [1.657, 8.867, 5.687], [5.261, 3.991, 5.802], [4.397, 6.329, 14.214], [8.235, 6.028, 10.475], [10.194, 9.07, 14.049], [4.216, 2.88, 5.176], [8.665, 8.068, 18.279], [5.308, 3.102, 12.08], [7.97, 8.852, 11.652], [3.486, 3.276, 9.602], [1.594, 2.156, 5.57], [10.28, 0.24, 5.923], [2.362, 7.375, 8.594], [4.808, 8.126, 9.436], [0.906, 0.659, 17.918], [8.092, 7.309, 8.111], [8.257, 1.748, 9.342], [2.356, 0.929, 10.282], [6.352, 3.35, 10.816], [3.715, 9.208, 7.369], [4.975, 5.895, 12.806], [8.628, 8.671, 10.195], [5.203, 6.975, 5.727], [4.078, 2.067, 11.8], [8.313, 3.641, 7.696], [6.229, 2.53, 13.29], [5.046, 10.187, 15.15], [0.012, 2.103, 7.721], [10.432, 6.975, 9.359], [4.516, 6.73, 7.167], [3.172, 1.799, 5.847], [5.078, 5.465, 5.102], [3.427, 1.845, 7.458], [0.804, 4.343, 15.128], [9.994, 3.481, 9.911], [3.462, 0.288, 5.291], [4.916, 3.97, 7.414], [3.745, 9.466, 11.485], [6.647, 0.897, 11.212], [9.313, 2.744, 8.589], [0.837, 3.579, 16.569], [0.502, 9.185, 8.029], [6.207, 10.386, 16.379], [5.053, 4.503, 21.983], [2.576, 2.748, 23.741], [5.385, 6.253, 23.795], [10.635, 2.746, 23.796], [2.577, 6.25, 23.742], [9.612, 9.366, 16.464], [10.321, 6.349, 18.243], [3.942, 9.75, 22.268], [7.825, 9.751, 23.74], [6.53, 7.999, 23.37], [1.279, 4.495, 23.371], [5.053, 1.001, 21.984], [2.525, 8.001, 21.782], [1.278, 7.996, 23.37], [8.946, 9.935, 20.162], [8.373, 0.454, 17.867], [1.281, 0.996, 23.371], [9.193, 9.749, 22.268], [6.594, 5.694, 12.879], [3.7, 8.152, 18.321], [10.305, 0.997, 21.983], [2.181, 0.716, 16.23], [7.776, 7.996, 21.783], [6.262, 8.237, 17.905], [2.576, 9.748, 23.741], [5.734, 1.089, 19.046], [7.827, 6.252, 23.742], [0.935, 4.684, 17.784], [3.7, 9.799, 20.197], [7.815, 4.394, 19.521], [8.971, 6.213, 20.024], [8.587, 5.293, 17.57], [2.267, 7.976, 19.732], [2.32, 4.393, 19.608], [3.942, 6.252, 22.268], [6.528, 0.999, 23.37], [5.384, 9.749, 23.795], [7.823, 2.748, 23.74], [10.196, 9.776, 18.558], [7.636, 1.068, 19.691], [10.636, 6.247, 23.793], [2.525, 4.499, 21.785], [1.695, 9.047, 15.762], [9.192, 2.746, 22.269], [9.193, 6.247, 22.268], [5.382, 2.752, 23.796], [1.269, 2.756, 19.754], [3.736, 2.588, 20.097], [1.149, 9.769, 20.045], [10.303, 4.495, 21.984], [8.801, 2.732, 20.117], [3.943, 2.751, 22.268], [7.775, 0.998, 21.784], [2.131, 2.66, 16.592], [6.528, 4.5, 23.372], [8.207, 2.035, 16.377], [7.773, 4.501, 21.785], [6.437, 6.245, 19.506], [2.525, 1.001, 21.783], [10.304, 7.998, 21.981], [4.889, 9.786, 18.572], [4.428, 8.755, 15.48], [3.669, 6.265, 20.051], [2.211, 0.999, 19.627], [3.126, 6.265, 16.743], [5.054, 8.001, 21.982], [10.635, 9.747, 23.795], [4.602, 6.306, 18.05], [1.166, 6.142, 19.778], [3.038, 7.347, 15.174], [6.114, 3.567, 20.123], [7.629, 8.999, 16.692], [6.004, 5.78, 16.654], [1.399, 10.493, 12.48], [1.536, 6.802, 13.862], [6.458, 9.442, 20.009], [0.63, 1.029, 14.871], [4.462, 4.433, 12.393], [10.464, 6.941, 15.938], [8.346, 1.095, 14.563], [10.714, 5.66, 14.13], [0.791, 8.082, 18.253], [7.404, 3.685, 15.516], [7.154, 2.913, 18.038], [8.813, 5.682, 14.31], [7.061, 0.919, 13.057], [3.898, 0.789, 15.216], [10.287, 0.42, 13.385], [5.159, 2.888, 18.861], [8.526, 7.598, 12.542], [8.526, 10.188, 12.393], [7.39, 7.824, 19.732], [10.088, 4.76, 12.32], [3.43, 0.57, 17.94], [7.64, 5.438, 15.899], [8.287, 5.854, 12.305], [4.044, 4.331, 18.314]]}, "run_times": ["melt and quench of 2 cells with the learned potential PET-MAD, 64 runs (170 atoms): 3,146 to 6,176 s each on 4 vCPUs (AMD EPYC, Intel Xeon).", "r²SCAN relaxation, 128 runs (170 atoms): 121 to 944 s each on 16 vCPUs (AMD EPYC, Intel Xeon).", "HSE06 single point, 4 runs (170 atoms): 525 to 1,645 s each on 16 vCPUs (AMD EPYC, Intel Xeon)."]}